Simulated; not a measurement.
{"film": "amorphous In–Ga–Zn oxide (In:Ga:Zn = 1:1:2)", "defect": "one added H", "method": "Plane-wave PAW DFT in VASP 6.6.1, with the potentials In_d, Ga_d_GW, Zn, O and H, at 450 eV, in a periodic amorphous cell of about 72 metal atoms, made self-consistent at the one k-point (¼, ¼, ¼). Each run begins with a rough one in PBEsol, which in a charged cell gives a BRMIX warning, as it starts from neutral atoms. Every run is a single point at a structure that r²SCAN relaxed in our DFT code, in a cell that a learned potential had quenched. A defect's structure is a minimum from a search about one site. It needn't be the lowest there, nor its charge the stable one. The cell has one defect for about 100 O, and a uniform background cancels any charge. Its O are matched to the perfect film's by the least movement, which also names any vacant site, and a distance from the defect is from the nearest of that site and its H. r²SCAN and LAK are meta-GGAs, and HSE06 is a screened hybrid. A quadrupole coupling, as NMR sees it, is C_Q = eQV_zz/h, where V_zz is the largest principal value in size of the electric field gradient at the nucleus, with the atoms at rest and no spin. η is that tensor's asymmetry, from 0 to 1, and near 1 the sign of C_Q means little. Q is 2.85783 for ²H, −25.58 for ¹⁷O, 772 for ¹¹⁵In, 107 for ⁷¹Ga and 122 for ⁶⁷Zn, in mb (Pyykkö, Mol. Phys. 116, 1328, 2018), the last good to 8%. The cores are frozen, so their polarisation is left out. The atoms described are any H, any hydroxyl's O, the nearest metal to any H on metal and, where electrons are trapped, the nearby metal or pair of metals whose spheres gain most s electrons in r²SCAN. Beside an H, those must also match the metals that hold the electrons in our DFT code. If that leaves no O or no metal, the most changed one is added, which is that within 4 Å whose 1s level the defect moves most, up or down. In, Ga and Zn count as bonded to O within 2.65, 2.35 and 2.5 Å, and to H within 2.45, 2.2 and 2.25, and H to O within 1.3.", "film's_making": "The film is modelled by 8 cubic, periodic and stoichiometric cells of 162 atoms, with no surface and no hydrogen of their own. A learned potential cooled each from a melt, at 30 K/ps from 1,900 to 700 K, at no pressure. Most compositions were cooled more slowly, but those like this one then tend to crystallise. r²SCAN relaxed the cells to zero pressure, though a cube keeps a shear stress of about 1 GPa, and aged them: it put a vacancy (neutral, and +2) or a proton at each O, or a hydride beside each metal atom, relaxed, undid that and relaxed again, and kept any form that was over 0.04 eV lower with no O–O or metal–metal bond. A wider search can still find lower ones. A sputtered or ALD film isn't made so, and its structure may differ.", "known_errors": "Against PySCF's r²SCAN with all electrons in 11 small molecules, the gradients at In, Ga and Zn were on average 10 to 12% too small with the usual potentials, and 2 to 4% with semicore ones, which free the next s and p shells. With either they were about 4% too small at O, and 3% too large at H. In four cells of amorphous InGaZnO₄, semicore potentials raised In's by 10%, Ga's by 9% and Zn's by 4%. No value here is corrected for that. In five defects' cells with the usual potentials, a cutoff of 600 eV or four k-points moved an element's in r²SCAN by under 1% on average. No larger cell was tried, and no second code has repeated a film.", "lab_check": "Against seven measured couplings of Zn, Ga and O in crystalline oxides and hydroxides, r²SCAN's median miss was 20%, which misses our bar of 15%, LAK's 20% and HSE06's 18%. r²SCAN's were 20 to 26% too small at three Ga, 43% at the one Zn, and up to 17% too large at three O. With semicore potentials, which we tried afterwards, its median miss was 18%. We found none at In or H, or in a film.", "series": "Quadrupole couplings: added H atoms in amorphous In–Ga–Zn oxide (In:Ga:Zn = 1:1:2)", "cell": {"name": "cell 7, site 108, from a later search", "atoms_with_no_defect": "In18 Ga18 Zn36 O90", "side_Å": 12.91, "film's_density_g/cm³": 5.67}, "charge": "−1", "hydrogen_is": "H on metal", "atoms_within_4_Å_of_the_defect_or_described_below,_by_their_numbers_in_this_cell,_xyz_in_Å": "H 162: 0.00 0.00 0.00; Zn 48: 0.81 1.06 0.90; Ga 26: -0.02 -0.89 -1.52; O 146: -0.55 -2.26 -0.38; O 84: -0.36 0.90 -2.26; O 101: -0.32 1.29 2.47; Zn 43: -2.25 -1.78 0.36; O 78: 1.73 -1.30 -1.96; O 144: 1.60 2.49 -0.06; Ga 35: -1.93 1.67 -1.62; O 87: 2.37 0.21 1.97; O 124: 0.26 -1.96 2.68; Ga 21: -1.98 0.59 2.61; O 141: -2.96 -0.45 1.49; O 154: -3.04 0.24 -1.41; O 108: -1.95 2.77 -0.17; Zn 69: 2.84 -2.14 -0.44; Ga 33: 2.05 -1.54 2.53; O 129: -0.99 -1.74 -3.01; In 8: 0.03 -3.53 1.26; O 119: 2.39 -2.92 1.30", "about_this_form": ["The perfect film here is a lower form of the cell, to which the search for this defect led.", "This form came from a search for H on metal, which usually isn't the lowest at this charge: in r²SCAN a hydroxyl beside a metal–metal bond is often lower.", "The film doesn't go back once this defect is undone, so its changes include a lasting rearrangement."], "nuclei": [{"nucleus": "²H of atom 162", "is": "an H on metal", "neighbours_(and_how_many_O_each_metal_has)": "Zn at 1.61 Å (3 O), Ga at 1.76 Å (4 O); nearest O at 2.36 and 2.46 Å", "C_Q_MHz": {"r²SCAN": 0.087, "LAK": 0.089, "HSE06": 0.089}, "η": {"r²SCAN": 0.13, "LAK": 0.13, "HSE06": 0.14}}, {"nucleus": "¹⁷O of atom 146", "is": "the most changed O within 4 Å", "neighbours_(and_how_many_O_each_metal_has)": "Ga at 1.86 Å (4 O), Zn at 1.92 Å (4 O), In at 2.16 Å (6 O)", "from_the_defect_Å": 2.36, "in_the_perfect_film": "Ga at 1.85 Å (4 O), Zn at 1.94 Å (4 O), Zn at 2.04 Å (5 O)", "moved_from_there_Å": 1.08, "in_the_perfect_film_in_r²SCAN": {"C_Q_MHz": 2.8, "η": 0.58}, "C_Q_MHz": {"r²SCAN": 5.11, "LAK": 4.79, "HSE06": 5.32}, "η": {"r²SCAN": 0.52, "LAK": 0.51, "HSE06": 0.54}}, {"nucleus": "⁶⁷Zn of atom 48", "is": "the nearest metal to an H on metal", "neighbours": "O at 1.90, 1.95 and 2.08 Å; H at 1.61 Å; nearest metal In at 3.21 Å", "from_the_defect_Å": 1.61, "in_the_perfect_film": "O at 1.88, 1.94, 1.99 and 2.16 Å; nearest metal Ga at 2.74 Å", "moved_from_there_Å": 1.37, "in_the_perfect_film_in_r²SCAN": {"C_Q_MHz": 30.7, "η": 0.47}, "C_Q_MHz": {"r²SCAN": 19.0, "LAK": 19.4, "HSE06": 19.8}, "η": {"r²SCAN": 0.78, "LAK": 0.76, "HSE06": 0.74}}], "other_atoms_within_4_Å": {"columns": "the atom (and its neighbours), its distance from the defect in Å, C_Q in MHz in the perfect film in r²SCAN, the same here in r²SCAN, LAK and HSE06, and η here in r²SCAN", "rows": ["Ga 26 (4 O and 1 H, was 4 O) 1.76 7.8 -10.8 -10.9 -11.3 0.25", "O 84 (InGa2) 2.46 6.12 6.48 6.11 6.69 0.19", "O 101 (GaZn2) 2.81 5.32 4.25 3.91 4.42 0.53", "Zn 43 (4 O, was 5 O) 2.90 14.3 -23.3 -23.5 -24.4 0.61", "O 78 (GaZn3) 2.92 -2.30 -2.23 -2.06 -2.41 0.23", "O 144 (In2Zn, was In3) 2.96 4.79 5.05 4.57 5.39 0.67", "Ga 35 (4 O) 3.02 -10.7 -11.8 -11.9 -12.5 0.68", "O 87 (InGaZn) 3.09 4.06 4.49 4.17 4.71 0.45", "O 124 (InGaZn, was InGaZn2) 3.33 2.22 4.50 4.13 4.73 0.03", "Ga 21 (4 O) 3.33 -13.1 -23.8 -23.8 -25.1 0.51", "O 141 (GaZn2) 3.35 3.07 -3.66 -3.47 -3.82 0.83", "O 154 (InGaZn, was InGaZn2) 3.36 3.24 4.13 3.83 4.30 0.36", "O 108 (GaZn2) 3.40 -4.85 -4.65 -4.39 -4.84 0.79", "Zn 69 (4 O) 3.58 20.3 22.0 22.5 22.6 0.71", "Ga 33 (4 O) 3.60 19.8 -11.5 -11.3 -11.9 0.60", "O 129 (In3Ga) 3.61 2.47 1.98 1.89 2.05 0.32", "In 8 (6 O, was 5 O) 3.75 122 109 109 114 0.39", "O 119 (InGaZn2) 3.99 2.66 3.19 3.02 3.23 0.32"]}, "run_times": ["r²SCAN ground state, with core levels and field gradients, in VASP, 2 runs (162 to 163 atoms): 615 to 815 s each on 16 vCPUs (AMD EPYC).", "LAK ground state, with core levels and field gradients, in VASP (163 atoms): 1,236 s on 16 vCPUs (AMD EPYC).", "HSE06 ground state, with core levels and field gradients, in VASP (163 atoms): 3,929 s on 16 vCPUs (AMD EPYC)."]}